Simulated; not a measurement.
{"formula": "W3MoTe2Se2S4", "space_group": "P3m1", "property": "electric field gradients and quadrupole couplings", "method": {"name": "r²SCAN+rVV10", "program": "dft", "known_error": "In our tests on 74 crystals, 83 quadrupole couplings of various elements lay typically 10% from the measured ones, and within 25% four times in five, though small ones can be far off."}, "notes": ["The gradients are for atoms at rest. Vzz is the tensor's principal value of largest size. A coupling is the size of eQVzz/h, for the isotope's tabulated quadrupole moment Q (Stone, IAEA, INDC(NDS)-0833, 2021). A site's number counts its element's sites in the structure's order.", "Spin–orbit coupling is left out, which can move the gradients at and beside W and Te. In our tests it moved some heavy elements' by next to nothing, and Bi's in Bi₂Se₃ by over half.", "We haven't compared a gradient at W1, W2 and W3 with measurement, so the known error doesn't cover it."], "caution": "The crystal's structure or ground state is in some doubt; see the notes after the results.", "values": {"sites": {"W1": {"Vzz_1e21_V_per_m2": -6.58, "asymmetry": 0.0}, "W2": {"Vzz_1e21_V_per_m2": -17.0, "asymmetry": 0.0}, "W3": {"Vzz_1e21_V_per_m2": -19.7, "asymmetry": 0.0}, "Mo": {"Vzz_1e21_V_per_m2": -9.14, "asymmetry": 0.0, "isotope": "95Mo", "quadrupole_coupling_size_MHz": 4.86, "highest_NQR_line_MHz": 1.46}, "Te1": {"Vzz_1e21_V_per_m2": -14.0, "asymmetry": 0.0}, "Te2": {"Vzz_1e21_V_per_m2": -13.9, "asymmetry": 0.0}, "Se1": {"Vzz_1e21_V_per_m2": -8.28, "asymmetry": 0.0}, "Se2": {"Vzz_1e21_V_per_m2": -8.27, "asymmetry": 0.0}, "S1": {"Vzz_1e21_V_per_m2": -5.81, "asymmetry": 0.0, "Vzz_axis": "along c", "isotope": "33S", "quadrupole_coupling_size_MHz": 9.75, "highest_NQR_line_MHz": 4.87}, "S2": {"Vzz_1e21_V_per_m2": -6.04, "asymmetry": 0.0, "Vzz_axis": "along c", "isotope": "33S", "quadrupole_coupling_size_MHz": 10.1, "highest_NQR_line_MHz": 5.07}, "S3": {"Vzz_1e21_V_per_m2": -5.76, "asymmetry": 0.0, "Vzz_axis": "along c", "isotope": "33S", "quadrupole_coupling_size_MHz": 9.67, "highest_NQR_line_MHz": 4.84}, "S4": {"Vzz_1e21_V_per_m2": -5.58, "asymmetry": 0.0, "Vzz_axis": "along c", "isotope": "33S", "quadrupole_coupling_size_MHz": 9.36, "highest_NQR_line_MHz": 4.68}}}, "structure": {"cell": {"a": 3.287, "c": 26.172}, "sites": [["W", "1a", 0, 0, 0], ["W", "1a", 0, 0, 0.4989], ["W", "1b", "1/3", "2/3", 0.7422], ["Mo", "1b", "1/3", "2/3", 0.2565], ["Te", "1b", "1/3", "2/3", 0.0729], ["Te", "1b", "1/3", "2/3", 0.9272], ["Se", "1b", "1/3", "2/3", 0.4351], ["Se", "1b", "1/3", "2/3", 0.5627], ["S", "1a", 0, 0, 0.1983], ["S", "1a", 0, 0, 0.3145], ["S", "1a", 0, 0, 0.6839], ["S", "1a", 0, 0, 0.8005]], "relaxed_in": "r²SCAN+rVV10", "starting_structure": "a calculated one from the Alexandria database"}, "ground_state": {"method": "r²SCAN+rVV10", "program": "dft", "energy_above_hull_meV_per_atom": 94, "magnetic_order": "none"}, "notes_on_the_results": {"notes": ["By Löwdin's projections, S1's p orbital along the axis of Vzz holds 1.56 electrons, and the two across it 1.40 each on average; S2's p orbital along the axis of Vzz holds 1.56 electrons, and the two across it 1.39 each on average; S3's p orbital along the axis of Vzz holds 1.56 electrons, and the two across it 1.41 each on average. These counts move charge from anions to cations, so they compare only between sites with like neighbours, and to about 0.03 electron. In our tests an imbalance of under 0.2 electron followed the gradient poorly.", "At W1, W2, W3, Mo, Te1, Te2, Se1 and Se2, a coarser mesh of k-points may change the gradient by up to a quarter, or by 0.04 × 10²¹ V/m² where it is small.", "The remaining notes are on the crystal's structure and ground state.", "Another structure of this formula, one from the Materials Project in space group P3m1 too but with its atoms arranged differently, lies 35 meV per atom below the crystal.", "The ground state's bands, in r²SCAN+rVV10, touch or overlap only slightly, and that functional can close a real gap."]}, "run_times": {"this_property": ["r²SCAN+rVV10 single point with electric field gradients, 2 runs (12 atoms): 20 s (450 k-points) and 28 s (900 k-points) on 16 vCPUs (AMD EPYC).", "r²SCAN+rVV10 single point (12 atoms, 450 k-points): 21 s on 16 vCPUs (AMD EPYC).", "Together these used 18 vCPU-minutes."]}}